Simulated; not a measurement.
{"formula": "Ba2Cu3AuSb4", "space_group": "P-4m2", "property": "electric field gradients and quadrupole couplings", "method": {"name": "r²SCAN", "program": "dft", "known_error": "These runs use's own PAW data, which differ from the ground state's."}, "notes": ["The gradients are for atoms at rest. Vzz is the tensor's principal value of largest size. A coupling is the size of eQVzz/h, for the isotope's tabulated quadrupole moment Q (Stone, IAEA, INDC(NDS)-0833, 2021). A site's number counts its element's sites in the structure's order.", "Spin–orbit coupling is left out, which can move the gradients at and beside Au and Sb. In our tests it moved some heavy elements' by next to nothing, and Bi's in Bi₂Se₃ by over half."], "caution": "Some of these results are doubtful; see the notes after them.", "values": {"sites": {"Ba": {"Vzz_1e21_V_per_m2": 1.42, "asymmetry": 0.53, "isotope": "137Ba", "quadrupole_coupling_size_MHz": 8.1, "highest_NQR_line_MHz": 4.24}, "Cu1": {"Vzz_1e21_V_per_m2": -0.19, "asymmetry": 0.0, "isotope": "63Cu", "quadrupole_coupling_size_MHz": 0.992, "highest_NQR_line_MHz": 0.496}, "Cu2": {"Vzz_1e21_V_per_m2": -1.51, "asymmetry": 0.13, "isotope": "63Cu", "quadrupole_coupling_size_MHz": 8.03, "highest_NQR_line_MHz": 4.03}, "Au": {"Vzz_1e21_V_per_m2": -2.31, "asymmetry": 0.0, "Vzz_axis": "along c", "isotope": "197Au", "quadrupole_coupling_size_MHz": 30.5, "highest_NQR_line_MHz": 15.3}, "Sb1": {"Vzz_1e21_V_per_m2": -30.8, "asymmetry": 0.0, "isotope": "121Sb", "quadrupole_coupling_size_MHz": 404, "highest_NQR_line_MHz": 121}, "Sb2": {"Vzz_1e21_V_per_m2": -31.6, "asymmetry": 0.0, "isotope": "121Sb", "quadrupole_coupling_size_MHz": 415, "highest_NQR_line_MHz": 125}, "Sb3": {"Vzz_1e21_V_per_m2": -6.77, "asymmetry": 0.88, "isotope": "121Sb", "quadrupole_coupling_size_MHz": 88.9, "highest_NQR_line_MHz": 24.0}}}, "structure": {"cell": {"a": 4.763, "c": 10.76}, "sites": [["Ba", "2g", 0, 0.5, 0.243], ["Cu", "1a", 0, 0, 0], ["Cu", "2g", 0, 0.5, 0.621], ["Au", "1b", 0.5, 0.5, 0], ["Sb", "1c", 0.5, 0.5, 0.5], ["Sb", "1d", 0, 0, 0.5], ["Sb", "2g", 0, 0.5, 0.8667]], "relaxed_in": "r²SCAN", "starting_structure": "a calculated one from the Alexandria database"}, "ground_state": {"method": "r²SCAN", "program": "dft", "energy_above_hull_meV_per_atom": 31, "magnetic_order": "none"}, "notes_on_the_results": {"notes": ["By Löwdin's projections in the DFT code, Au's d orbitals hold 9.69 electrons, and dxy + dx²−y² − (dxz + dyz)/2 − dz² is +0.02, with z along the axis of Vzz. These counts move charge from anions to cations, so they compare only between sites with like neighbours, and to about 0.03 electron. A positive imbalance makes Vzz more positive, but uneven p orbitals, which aren't counted, often outweigh it.", "The gradient at Au is less sure than the known error says. Those of linear gold(I) were 11 to 38% too small, and those of square-planar gold(III) up to 1.9 mm/s off, most of all where the measured one is near zero.", "At Ba, Cu1, Cu2, Sb1, Sb2 and Sb3, a coarser mesh of k-points may change the gradient by up to a quarter, or by 0.04 × 10²¹ V/m² where it is small.", "Where the asymmetry is near 1, Vzz's sign and axis say little."]}, "run_times": {"this_property": ["r²SCAN single point with electric field gradients (10 atoms, 1,620 k-points): 3.8 min on 4 vCPUs (Intel Xeon).", "r²SCAN single point with electric field gradients on a coarser k-mesh as a check (10 atoms, 768 k-points): 3.0 min on 4 vCPUs (Intel Xeon).", "r²SCAN single point (10 atoms, 384 k-points): 65 s on 4 vCPUs (AMD EPYC).", "Together these used 32 vCPU-minutes."]}}